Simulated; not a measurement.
{"series": "SiCl3OCH3*, on the clean faces of conductors", "what_changes": "the face", "about": "These values are gathered from the members' own records, and the series may have further members that aren't given here. A pair of members is compared in the methods that have both. The methods disagree on it if two put it in opposite orders, each by more than any stated margin, and it's otherwise too close to tell if one is within that margin. Signs are counted likewise. A percentage is null where the mean size is within the margin. Agreement between methods doesn't show that they're right.", "quantities": [{"quantity": "the energy of SiCl3OCH3(g) → SiCl3OCH3*, in eV", "methods_and_checks": ["Plane-wave PAW DFT. rev-vdW-DF2 made the structures and vibrations, from starts that learned potentials proposed, and r²SCAN+rVV10, optB88-vdW and RPBE are single points on those structures. optB88-vdW is close kin to rev-vdW-DF2, so their agreement shows little, and RPBE has no dispersion, so it binds large fragments too weakly. A star marks what is adsorbed. Each fragment is alone in its cell on a clean face, where a film that grows is crowded and rough. Energies are electronic, with no zero-point energy unless they say so. Against 9 binding energies of H, O and small molecules on Ru, Rh and Ir, derived from measurements, the mean absolute error was 0.33 eV (29% of the mean size) in rev-vdW-DF2, 0.49 (43%) in r²SCAN+rVV10, 0.33 (29%) in optB88-vdW and 0.29 (25%) in RPBE. In rev-vdW-DF2, all of them were too strong. RPBE's error is mostly that of NH₃ and two alkanes, which it binds too weakly or not at all. In rev-vdW-DF2, 7 differences between them of over 0.2 eV (0.61 on average) were 25% off, and 100% had the right sign. So rev-vdW-DF2 missed our pass mark (0.2 eV and 25%, with differences under 50% off and 85% right in sign). Trends between faces are barely tested. No measured case had a halogen, a precursor or a large ligand, or was on Mo or a compound."], "members": [{"member": "NbSi₂(10-12)", "rev-vdW-DF2": -0.51, "r²SCAN+rVV10": -0.51, "optB88-vdW": -0.63, "RPBE": 0.25}, {"member": "TaSi₂(10-12)", "rev-vdW-DF2": -0.52, "r²SCAN+rVV10": -0.52, "optB88-vdW": -0.64, "RPBE": 0.26}, {"member": "ZrSi₂(021)", "rev-vdW-DF2": -0.45, "r²SCAN+rVV10": -0.47, "optB88-vdW": -0.58, "RPBE": 0.24}], "agreement": {"margin": 0.05, "all methods but RPBE": {"on_each_member's_sign": {"agree": 3, "disagree": 0}, "on_each_pair's_order": {"agree": 0, "disagree": 0, "too_close_to_tell": 3}}, "all methods": {"on_each_member's_sign": {"agree": 0, "disagree": 3}, "on_each_pair's_order": {"agree": 0, "disagree": 0, "too_close_to_tell": 3}}, "r²SCAN+rVV10 against rev-vdW-DF2": {"on_each_member's_sign": {"agree": 3, "disagree": 0}, "on_each_pair's_order": {"agree": 0, "disagree": 0, "too_close_to_tell": 3}, "mean_difference": -0.00667, "mean_absolute_difference_as_percent_of_the_mean_size": 1.4, "mean_absolute_difference_in_changes_between_members_as_percent_of_their_mean_size": null}, "optB88-vdW against rev-vdW-DF2": {"on_each_member's_sign": {"agree": 3, "disagree": 0}, "on_each_pair's_order": {"agree": 1, "disagree": 0, "too_close_to_tell": 2}, "mean_difference": -0.123, "mean_absolute_difference_as_percent_of_the_mean_size": 25.0, "mean_absolute_difference_in_changes_between_members_as_percent_of_their_mean_size": null}, "RPBE against rev-vdW-DF2": {"on_each_member's_sign": {"agree": 0, "disagree": 3}, "on_each_pair's_order": {"agree": 0, "disagree": 0, "too_close_to_tell": 3}, "mean_difference": 0.743, "mean_absolute_difference_as_percent_of_the_mean_size": 150.7, "mean_absolute_difference_in_changes_between_members_as_percent_of_their_mean_size": null}}}]}